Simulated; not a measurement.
{"material": "amorphous SiO₂/largely crystalline HfO₂ with an oxide layer of 75% Ho and 25% Ge", "family": "dipole layers between amorphous silica and largely crystalline hafnia", "design": {"dopant": "Ho", "codopant": "Ge", "share": 25}, "added_cations_1e14_per_cm2": {"Ge": 1.81, "Ho": 5.44}, "method": "Learned potentials made this structure. NEP89 quenched the two films, and PET-MAD relaxed them, and then, with every mass set to 25 u, melted the middle of the stack at 5000 K, held it at 3200 K for 4.5 ps, cooled it to 1400 K in 9 ps and then to 100 K, and relaxed it. r²SCAN in our DFT code at 500 eV (PAW, Γ point, dipole correction) then relaxed it for up to 12 steps, towards 0.12 eV/Å. Atoms tagged 0 stayed where the potentials put them, and those tagged 2 moved as one body. The undoped stacks' and crystalline oxides' values were calculated beforehand in our DFT code, with the same PAW files. A threshold shift is the vacuum step of a blank, which is the same stack with a layer of HfO₂, less this stack's. The learned potential is poor for open 4f shells, so it melted Y in place of Ho, and only the DFT relaxation tells the two apart. There Ho is trivalent, with its 4f electrons held in the core, so their levels are left out of the gap.", "check_against_measurements": "This method missed its check: for six elements, differences between mean shifts were 0.32 V off, where 0.25 was allowed and predicting no change gives 0.44. That supports a large change's direction, and not its size. The other quantities are unchecked. No measured shift was compared for Ge. No measured shift was compared for Ho.", "limits": "There is no silicon channel, gate metal or fixed charge, and the layer was put at the interface by hand. The potentials have no explicit long-range electrostatics. PET-MAD's energies favour large dipoles more than r²SCAN's do, so it probably exaggerates differences between layers. The slab's free faces can set its gap. The melt's height is fixed by an assumed volume for each oxide, which the added thickness mostly repeats.", "note": "This is one small glass. Its step scatters from glass to glass by 0.6 to 1.2 V, depending on the layer, so only the mean of many is a prediction. A state's shares are as our DFT code divides it among the atoms, and another division would give other shares.", "caution": "Some of these results are doubtful; see the notes after them.", "zero_of_the_shifts": "The blank only adds HfO₂ to HfO₂, which should shift nothing, yet its vacuum step lies 0.26 ± 0.05 V from that of the stack with no layer, for an unknown cause. So the zero of these shifts is unsure by about that much, and those from the blank were mostly more negative than the measured ones.", "threshold_shift_of_all_cells_V": {"mean": -0.332, "standard_error": 0.077, "cells": 127, "mean_from_the_stack_with_no_layer": -0.067}, "r2SCAN": {"vacuum_step_hafnia_less_silica_eV": -0.658, "slab_gap_eV": 4.457, "highest_filled_state_shares": {"Si": 0.0, "O": 0.96, "Hf": 0.03, "Ge": 0.0, "Ho": 0.0}, "lowest_empty_state_shares": {"Si": 0.14, "O": 0.62, "Hf": 0.13, "Ge": 0.02, "Ho": 0.08}, "threshold_shift_V": -0.882, "largest_force_left_eV_per_angstrom": 0.107, "dopants": {"Ge": {"effective_coordination_number": 3.99, "oxygen_bond_angstrom": 1.751, "share_of_its_oxygens_on_Si": 0.25, "share_of_its_oxygens_on_Hf": 0.5}, "Ho": {"effective_coordination_number": 5.65, "oxygen_bond_angstrom": 2.258, "share_of_its_oxygens_on_Si": 0.44, "share_of_its_oxygens_on_Hf": 0.63}}, "Si_O_Si_bridges": 40, "oxygens_on_one_Si": 16, "O_O_bonds": 0}, "structure_from_the_learned_potentials": {"cell_angstrom": [10.5, 10.5, 30.0], "elements": "Si O Si O O O O Si Si Si O Si Si O O O O O Si O O O Si Si O O Si O O Si Si O Si O O O O O Si O O Si O O O O O Si Si O O O O Si Si O O O O O O Si Si O O O O Si O Si O O O Hf Hf O Hf Hf O Hf Hf O O O O O O O O O Hf Hf Hf O O O O O O O Hf Hf Hf Hf O O O O Hf O O O Hf O O Hf O O O O O Hf O O O O O Hf O O O O Hf O Hf Hf Hf Hf O O O O O Hf Ge O O O O O O Ho O Ho O O Ho O Ho O Ho Ho O O Ge", "tags": "111110010000110110011101010101100001001110000101001011000001110010111011222111211211211111222111121211121212111112122212112122121112111112111221111111111111111111111", "positions_angstrom": [[5.929, 6.64, 9.657], [6.717, 7.86, 18.492], [1.346, 2.457, 10.591], [2.016, 1.069, 14.627], [7.236, 0.938, 9.834], [4.228, 0.771, 6.28], [3.615, 0.023, 8.634], [0.43, 6.439, 10.363], [8.544, 1.323, 6.395], [1.654, 8.799, 6.9], [7.317, 7.693, 6.377], [6.32, 3.353, 6.432], [7.99, 3.57, 13.71], [0.484, 6.71, 17.344], [10.498, 6.438, 8.821], [5.676, 2.879, 10.627], [10.172, 5.101, 10.901], [3.289, 8.769, 6.73], [4.272, 9.977, 7.249], [6.529, 7.246, 11.022], [0.606, 9.85, 12.396], [4.776, 6.207, 12.799], [1.027, 1.058, 6.111], [6.744, 2.502, 9.496], [3.034, 5.487, 8.296], [5.284, 0.081, 14.827], [7.544, 6.204, 7.019], [10.338, 7.719, 11.14], [8.376, 9.32, 8.26], [4.39, 9.825, 13.651], [9.223, 3.752, 10.8], [3.107, 3.1, 7.406], [0.102, 6.146, 7.241], [7.594, 2.522, 5.847], [7.888, 10.376, 5.98], [5.345, 8.901, 12.715], [9.104, 5.886, 6.712], [1.35, 9.315, 8.441], [2.76, 1.722, 13.338], [9.563, 10.207, 10.296], [2.122, 6.484, 10.492], [2.081, 4.222, 7.941], [1.308, 1.248, 7.716], [0.946, 4.78, 6.933], [2.177, 1.953, 5.333], [10.248, 2.508, 10.663], [8.712, 1.345, 8.04], [5.831, 7.363, 12.523], [7.343, 9.203, 6.98], [6.665, 4.953, 6.439], [7.798, 9.195, 15.51], [1.139, 9.95, 5.853], [7.04, 7.082, 13.626], [3.488, 6.284, 9.588], [8.544, 0.18, 9.164], [5.803, 9.532, 7.371], [6.145, 2.661, 7.91], [0.892, 7.412, 6.591], [7.179, 6.339, 8.598], [8.563, 3.605, 12.23], [1.714, 3.606, 9.462], [9.895, 9.266, 11.568], [2.012, 0.276, 8.828], [4.918, 3.121, 5.595], [4.821, 5.427, 10.186], [10.025, 1.533, 5.751], [1.778, 0.946, 10.232], [0.139, 5.921, 18.716], [8.052, 3.576, 9.679], [3.613, 2.255, 6.106], [4.562, 7.484, 9.156], [8.565, 9.13, 12.543], [2.071, 9.682, 22.818], [9.077, 8.01, 23.949], [0.338, 5.574, 22.34], [7.182, 6.425, 20.478], [9.048, 2.633, 21.728], [3.51, 3.504, 15.94], [9.087, 4.584, 22.846], [3.312, 7.4, 15.972], [7.35, 5.724, 18.517], [7.328, 6.765, 24.076], [0.987, 6.18, 20.076], [7.3, 1.323, 21.595], [5.575, 1.618, 23.523], [3.88, 6.317, 20.341], [7.993, 6.272, 16.698], [3.822, 9.038, 20.676], [9.22, 6.682, 19.056], [5.392, 2.055, 19.736], [3.818, 0.282, 23.356], [7.319, 0.282, 23.367], [5.575, 8.018, 23.942], [3.056, 7.161, 18.118], [3.806, 3.692, 21.338], [3.554, 9.408, 16.765], [1.982, 1.979, 19.766], [3.83, 9.204, 24.659], [2.997, 4.245, 18.219], [9.078, 1.614, 23.539], [7.266, 1.963, 18.976], [1.384, 2.97, 18.05], [3.808, 0.494, 19.623], [3.838, 5.577, 22.339], [3.131, 1.827, 17.217], [2.077, 1.618, 23.521], [7.546, 3.734, 18.321], [2.066, 7.111, 22.142], [6.464, 1.578, 15.477], [3.781, 1.14, 21.531], [7.324, 9.182, 20.91], [9.313, 9.541, 18.773], [2.064, 2.714, 21.751], [5.588, 4.591, 22.836], [0.659, 9.318, 16.023], [0.317, 0.28, 23.366], [5.568, 7.11, 22.136], [3.827, 6.763, 24.079], [7.886, 2.037, 14.251], [0.323, 9.2, 24.667], [5.552, 3.192, 16.018], [5.763, 8.241, 20.281], [7.317, 9.203, 24.667], [0.376, 8.884, 20.619], [2.087, 4.588, 22.837], [0.328, 6.759, 24.086], [7.347, 3.73, 21.173], [7.343, 5.574, 22.338], [0.313, 3.693, 21.314], [5.275, 7.55, 15.752], [9.149, 1.773, 19.749], [5.577, 9.683, 22.807], [2.046, 0.182, 16.496], [5.439, 5.481, 18.052], [2.205, 8.019, 20.138], [8.923, 8.239, 20.387], [5.603, 2.702, 21.746], [2.074, 8.014, 23.947], [3.685, 2.968, 13.92], [8.805, 4.472, 14.735], [0.314, 1.075, 21.529], [9.08, 7.107, 22.141], [9.071, 9.678, 22.821], [0.23, 0.321, 19.56], [8.233, 8.308, 14.06], [1.763, 6.663, 14.867], [5.362, 9.966, 19.006], [3.948, 5.399, 15.806], [0.548, 1.162, 17.652], [10.459, 4.376, 18.328], [3.726, 0.534, 12.757], [1.066, 8.563, 14.018], [6.46, 4.152, 13.61], [5.85, 9.251, 16.972], [7.008, 0.911, 17.241], [2.078, 9.916, 19.005], [4.858, 4.091, 12.167], [2.072, 2.59, 12.071], [0.074, 5.391, 15.569], [3.241, 8.852, 14.267], [6.23, 5.594, 15.417], [9.35, 8.28, 16.94], [9.667, 7.456, 14.612], [1.462, 3.693, 16.072], [3.845, 5.666, 18.684]]}, "structure_after_r2SCAN": {"cell_angstrom": [10.5, 10.5, 30.0], "elements": "Si O Si O O O O Si Si Si O Si Si O O O O O Si O O O Si Si O O Si O O Si Si O Si O O O O O Si O O Si O O O O O Si Si O O O O Si Si O O O O O O Si Si O O O O Si O Si O O O Hf Hf O Hf Hf O Hf Hf O O O O O O O O O Hf Hf Hf O O O O O O O Hf Hf Hf Hf O O O O Hf O O O Hf O O Hf O O O O O Hf O O O O O Hf O O O O Hf O Hf Hf Hf Hf O O O O O Hf Ge O O O O O O Ho O Ho O O Ho O Ho O Ho Ho O O Ge", "tags": "111110010000110110011101010101100001001110000101001011000001110010111011222111211211211111222111121211121212111112122212112122121112111112111221111111111111111111111", "positions_angstrom": [[5.951, 6.711, 9.653], [6.977, 8.367, 18.28], [1.426, 2.522, 10.631], [2.275, 1.252, 14.505], [7.261, 0.956, 9.849], [4.228, 0.771, 6.28], [3.615, 0.023, 8.634], [0.459, 6.487, 10.35], [8.544, 1.323, 6.395], [1.654, 8.799, 6.9], [7.317, 7.693, 6.377], [6.32, 3.353, 6.432], [8.441, 3.869, 13.618], [0.788, 7.022, 17.075], [10.498, 6.438, 8.821], [5.871, 3.036, 10.612], [10.226, 5.145, 10.898], [3.289, 8.769, 6.73], [4.272, 9.977, 7.249], [6.641, 7.379, 10.94], [0.871, 9.91, 12.129], [5.222, 6.352, 12.927], [1.027, 1.058, 6.111], [6.853, 2.539, 9.454], [3.034, 5.487, 8.296], [5.741, 0.534, 14.611], [7.544, 6.204, 7.019], [10.33, 7.778, 11.057], [8.376, 9.32, 8.26], [4.811, 10.2, 13.518], [9.288, 3.803, 10.731], [3.107, 3.1, 7.406], [0.102, 6.146, 7.241], [7.594, 2.522, 5.847], [7.888, 10.376, 5.98], [5.702, 9.151, 12.631], [9.104, 5.886, 6.712], [1.35, 9.315, 8.441], [3.055, 1.988, 13.285], [9.691, 10.288, 10.181], [2.146, 6.537, 10.467], [2.081, 4.222, 7.941], [1.308, 1.248, 7.716], [0.946, 4.78, 6.933], [2.177, 1.953, 5.333], [10.336, 2.574, 10.884], [8.712, 1.345, 8.04], [6.152, 7.591, 12.507], [7.343, 9.203, 6.98], [6.665, 4.953, 6.439], [8.115, 9.508, 15.41], [1.139, 9.95, 5.853], [7.418, 7.329, 13.542], [3.508, 6.297, 9.58], [8.544, 0.18, 9.164], [5.803, 9.532, 7.371], [6.145, 2.661, 7.91], [0.892, 7.412, 6.591], [7.179, 6.339, 8.598], [8.326, 3.799, 12.006], [1.672, 3.633, 9.438], [10.066, 9.356, 11.451], [2.012, 0.276, 8.828], [4.918, 3.121, 5.595], [4.853, 5.52, 10.272], [10.025, 1.533, 5.751], [1.838, 1.026, 10.207], [0.417, 6.39, 18.513], [8.236, 3.538, 9.506], [3.613, 2.255, 6.106], [4.575, 7.494, 9.111], [8.771, 9.432, 12.457], [2.394, 10.249, 22.598], [9.4, 8.578, 23.729], [0.66, 6.141, 22.12], [7.557, 6.984, 20.257], [9.366, 3.193, 21.511], [3.805, 3.938, 15.962], [9.409, 5.151, 22.626], [3.647, 7.896, 15.804], [7.636, 6.163, 18.325], [7.65, 7.332, 23.857], [1.256, 6.739, 19.862], [7.6, 1.879, 21.354], [5.898, 2.185, 23.303], [4.188, 6.853, 20.128], [8.201, 6.608, 16.477], [4.127, 9.596, 20.394], [9.515, 7.229, 18.745], [5.683, 2.658, 19.52], [4.141, 0.85, 23.136], [7.642, 0.849, 23.147], [5.897, 8.586, 23.722], [3.299, 7.654, 17.932], [4.126, 4.259, 21.131], [3.936, 9.875, 16.61], [2.26, 2.516, 19.598], [4.152, 9.772, 24.439], [3.262, 4.725, 18.066], [9.4, 2.181, 23.319], [7.538, 2.386, 18.763], [1.56, 3.485, 17.93], [4.144, 1.153, 19.346], [4.16, 6.144, 22.119], [3.461, 2.225, 17.223], [2.399, 2.185, 23.301], [7.818, 4.171, 18.15], [2.389, 7.679, 21.922], [6.776, 2.184, 15.24], [4.104, 1.694, 21.298], [7.641, 9.722, 20.7], [9.578, 10.042, 18.548], [2.391, 3.276, 21.555], [5.91, 5.158, 22.616], [0.996, 9.702, 16.072], [0.639, 0.847, 23.146], [5.891, 7.678, 21.916], [4.15, 7.33, 23.86], [8.504, 2.409, 14.331], [0.646, 9.767, 24.447], [5.769, 3.653, 16.08], [6.063, 8.821, 20.052], [7.64, 9.77, 24.447], [0.677, 9.421, 20.387], [2.409, 5.155, 22.617], [0.65, 7.327, 23.866], [7.668, 4.305, 20.982], [7.665, 6.142, 22.118], [0.634, 4.241, 21.125], [5.594, 8.011, 15.583], [9.438, 2.291, 19.538], [5.899, 10.25, 22.587], [2.347, 0.573, 16.556], [5.713, 5.971, 17.872], [2.513, 8.576, 19.916], [9.199, 8.737, 20.148], [5.923, 3.278, 21.543], [2.396, 8.581, 23.727], [3.963, 3.25, 13.885], [9.477, 4.913, 14.164], [0.601, 1.618, 21.317], [9.403, 7.674, 21.921], [9.394, 10.245, 22.601], [0.472, 0.832, 19.37], [8.547, 8.608, 13.982], [2.136, 7.231, 14.588], [5.74, 10.606, 18.795], [4.151, 5.849, 15.713], [0.789, 1.69, 17.494], [10.66, 4.824, 18.342], [4.097, 0.894, 12.639], [1.437, 9.209, 13.993], [6.822, 4.199, 13.881], [6.212, 9.778, 16.763], [7.293, 1.432, 16.967], [2.364, 10.472, 18.728], [5.306, 4.243, 12.239], [2.261, 2.744, 12.033], [0.572, 5.884, 15.195], [3.63, 9.28, 14.125], [6.385, 6.006, 15.344], [9.665, 8.657, 16.79], [10.075, 7.934, 14.507], [1.737, 4.111, 15.961], [4.111, 6.171, 18.494]]}, "notes_on_the_results": {"known_limit": "Where our DFT code holds a lanthanide's 4f shell in the core, it uses pslibrary's PAW files with an added f projector. That projector was set by agreement with VASP, so a repeat in VASP isn't wholly independent. "}, "run_times": ["melt and quench of 2 cells with the learned potential PET-MAD, 64 runs (165 atoms): 2,125 to 6,753 s each on 4 vCPUs (AMD EPYC, Intel Xeon).", "r²SCAN relaxation in our DFT code, 128 runs (165 atoms): 125 to 867 s each on 16 vCPUs (AMD EPYC, Intel Xeon).", "HSE06 single point in our DFT code, 4 runs (165 atoms): 452 to 1,089 s each on 16 vCPUs (AMD EPYC, Intel Xeon)."]}